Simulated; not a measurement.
{"formula": "Li3MnAsO6", "space_group": "C2", "property": "band gap", "method": {"name": "HSE06, without phonons or spin–orbit coupling", "program": "dft", "known_error": "In our tests on 44 magnetic insulators of 3d metals, HSE06 missed the measured gap, mostly an edge of absorption, by 0.7 eV on average, and was usually too wide."}, "notes": ["Whether the gap is direct is judged in the zone of the magnetic cell, which is twice as large as the crystal's primitive cell and folds its bands.", "Excitations within a partly filled d shell can absorb light far below this gap.", "The remaining notes are on the crystal's structure and ground state.", "r²SCAN+U can choose the wrong magnetic order, or give one to a crystal that really has none."], "values": {"band_gap_eV": 4.38, "gap_type": "indirect", "least_direct_gap_eV": 4.45, "sizes_of_the_largest_moments_within_atomic_spheres_μB": {"Mn": 2.63}}, "structure": {"cell": {"a": 4.841, "b": 8.598, "c": 5.022, "beta": 106.92}, "sites": [["Li", "2a", 0, 0, 0], ["Li", "2a", 0, 0.3207, 0], ["Li", "2b", 0, 0.1608, 0.5], ["Mn", "2b", 0, 0.8246, 0.5], ["As", "2b", 0, 0.4966, 0.5], ["O", "4c", 0.2122, 0.6543, 0.7074], ["O", "4c", 0.2369, 0.3492, 0.7164], ["O", "4c", 0.2497, 0.4759, 0.2842]], "relaxed_in": "r²SCAN+U (U = 1.7 eV on Mn)", "starting_structure": "a calculated one from the Open Quantum Materials Database"}, "ground_state": {"method": "r²SCAN+U", "program": "dft", "energy_above_hull_meV_per_atom": 60, "band_gap_eV": 3.14, "magnetic_order": "antiferromagnetic"}, "run_times": {"this_property": ["HSE06 single point with band energies (22 atoms, 36 k-points, bands at 5 k-points, spin-polarised): 95 s on 16 vCPUs (Intel Xeon)."]}}